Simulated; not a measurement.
{"material": "amorphous Zr₆₅Si₁₉La₁₁Hf₅ oxide", "family": "amorphous high-κ oxides", "design": {"base": "Zr", "second": "La", "second_percent": 11, "third": "Hf", "third_percent": 5, "fourth": "Si", "fourth_percent": 19, "nitrogen": 0}, "nominal_atomic_percent": {"Hf": 1.7, "La": 3.74, "O": 66.04, "Si": 6.45, "Zr": 22.07}, "method": "The learned potential PET-MAD-S 1.6 cooled 6 melts of about 100 atoms (starting temperature 3600 to 4200 K) at 80 to 92 K/ps, with its pressure corrected to DFT's, to 45% of their starting temperature, and then to 300 K in a few ps. r²SCAN+rVV10 then relaxed each glass's atoms and volume at 0 K. Springs kept the hot anions from pairing. So fast a quench leaves more disorder than a real glass has, and the composition may really crystallise or unmix. VASP then calculated the cells in r²SCAN+rVV10 at one k-point, without spin. A cell counts as relaxed if no force is over 0.15 eV/Å. A learned potential proposes how the ions follow a strain or a field, and directions in which it slides are pinned. That can leave one cell's modulus a fifth too high. The moduli are Voigt's averages, an upper bound. Neighbours are counted within 1.32 times the cation's usual distance to its three nearest anions, and their means are over the cations. The mean bond length averages each kind of bond's median. The formation energy is from the elements' crystals and molecules, whose runs had their own cutoff and k-meshes, with no correction. The electrons' responses are plain r²SCAN's. The spectrum is of independent electrons on a finer mesh, with the empty bands raised by HSE06's shift. Tauc's line is fitted where α is 30,000 to 200,000 per cm, and no gap is given where it ends well below the cells' lowest transitions. The index is at 633 nm, from ε∞ in a finite field, with that spectrum's dispersion.", "check_against_measurements": {"summary": "Against measurements on dense films and bulk glasses of oxides and oxynitrides, this method's mean error, and its root-mean-square error in a change, were: density 1% low and 5% (45 cases); Young's modulus 18% low and 21% (29 cases); index 1% high and 3% (34 cases); dielectric constant κ 3% low and 37% (76 cases); Tauc gap 13% low and 23% (31 cases, and 1 with no value). Over amorphous materials of all sorts, they were 1% high and 2% for 50 bond lengths, and 1% high and 13% for 53 coordination numbers. No formation energy or thermal conductivity was compared.", "properties": {"density": {"bar": "met", "least_change_taken_as_resolved": "12%"}, "Young's modulus": {"bar": "missed, with an error in a change of 21% (23% among films), against a bar of 11% and 64% for predicting no change", "least_change_taken_as_resolved": "26%"}, "refractive index": {"bar": "missed, with an error in a change of 4.1% among films, against a bar of 3.5% and 19% for predicting no change", "least_change_taken_as_resolved": "7%"}, "dielectric constant κ": {"bar": "missed, with an error in a change of 37% (45% among films), against a bar of 15% and 90% for predicting no change", "least_change_taken_as_resolved": "57%"}, "Tauc gap": {"bar": "missed, with an error in a change of 23%, against a bar of 9% and 39% for predicting no change", "least_change_taken_as_resolved": "26%"}, "mean bond length": {"bar": "missed, with an error in a change of 2.7% among films, against a bar of 2% and 22% for predicting no change", "least_change_taken_as_resolved": "4%"}, "mean coordination number": {"bar": "missed, with an error in a change of 13% (15% among films), against a bar of 10% and 69% for predicting no change", "least_change_taken_as_resolved": "17%"}}}, "known_limit": "In the comparison with measurements, five of nine films with much La or Zr had a calculated κ of 1.6 to 1.8 times the measured one, though two of LaLuO₃ had a third too little. So a rise in κ that comes from adding either may not be real.", "density_g_per_cm3": {"mean": 5.214, "standard_error": 0.052, "cells": 6}, "youngs_modulus_gpa": {"mean": 118.81, "standard_error": 4.717, "cells": 6}, "refractive_index": {"mean": 2.053, "standard_error": 0.004, "cells": 4}, "static_dielectric_constant": {"mean": 19.154, "standard_error": 0.717, "cells": 4}, "tauc_gap_ev": {"mean": 5.386, "standard_error": 0.008, "cells": 4}, "mean_coordination": {"mean": 6.074, "standard_error": 0.06, "cells": 6}, "mean_bond_length_angstrom": {"mean": 2.116, "standard_error": 0.006, "cells": 6}, "formation_energy_ev_per_atom": {"mean": -3.553, "standard_error": 0.006, "cells": 6}, "reuss_lower_bound_on_youngs_modulus_gpa": 111.814, "neighbours": {"Hf": {"O": {"number": 5.7, "median_distance_angstrom": 2.071}}, "La": {"O": {"number": 7.864, "median_distance_angstrom": 2.53}}, "O": {"Hf": {"number": 0.144, "median_distance_angstrom": 2.071}, "La": {"number": 0.438, "median_distance_angstrom": 2.53}, "Si": {"number": 0.403, "median_distance_angstrom": 1.632}, "Zr": {"number": 2.137, "median_distance_angstrom": 2.125}}, "Si": {"O": {"number": 4.077, "median_distance_angstrom": 1.632}}, "Zr": {"O": {"number": 6.394, "median_distance_angstrom": 2.125}}}, "spectrum": {"note": "Near and below the gap it includes the defect states that so fast a quench leaves.", "photon_energy_ev": [4.4, 4.9, 5.4, 5.9, 6.4, 6.9, 7.4, 7.9, 8.4], "epsilon_2": [0.0, 0.001, 0.043, 0.488, 1.781, 3.433, 4.428, 4.782, 4.838]}, "notes_on_the_results": {"remarks": ["HSE06's highest filled and lowest empty levels at Γ, which may be a defect's, lie 5.00, 5.15, 5.18, 5.39 eV apart in the cells. It puts the six levels on each side of the gap 1.16 eV further apart, on average, than r²SCAN does.", "Tauc's line is fitted to the cells' mean r²SCAN spectrum of independent electrons, raised by that much, where α is 30,000 to 200,000 cm⁻¹. α first reaches 10,000 cm⁻¹ at 5.55 eV and 100,000 cm⁻¹ at 6.10 eV.", "The cells' own indices are 2.045, 2.060, 2.057, 2.049, and those cells' mean density is 5.283 g/cm³."]}, "run_times": ["melt and quench on the learned potential PET-MAD-S 1.6 (with VASP's single points, to correct its pressure), 6 runs (98 to 100 atoms): 6,020 to 6,456 s each on 4 vCPUs (AMD EPYC).", "r²SCAN+rVV10 relaxation in VASP, 6 runs (98 to 100 atoms): 497 to 1,499 s each on 16 vCPUs (AMD EPYC, Intel Xeon).", "r²SCAN response to a field in VASP, 4 runs (100 atoms): 2,902 to 3,713 s each on 16 vCPUs (AMD EPYC).", "r²SCAN+rVV10 force constants in VASP, 4 runs (100 atoms): 697 to 1,262 s each on 16 vCPUs (AMD EPYC, Intel Xeon).", "r²SCAN+rVV10 elastic constants in VASP, 6 runs (98 to 100 atoms): 1,297 to 2,314 s each on 16 vCPUs (AMD EPYC).", "HSE06 levels in VASP, 4 runs (100 atoms): 251 to 377 s each on 16 vCPUs (AMD EPYC, Intel Xeon).", "r²SCAN optical spectrum in VASP, 4 runs (100 atoms): 913 to 1,316 s each on 16 vCPUs (AMD EPYC)."]}